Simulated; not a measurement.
{"formula": "Ca3LaAl8", "space_group": "P3m1", "property": "electric field gradients and quadrupole couplings", "method": {"name": "r²SCAN", "program": "dft", "known_error": "In our tests on 74 crystals, 83 quadrupole couplings of various elements lay typically 10% from the measured ones, and within 25% four times in five, though small ones can be far off."}, "notes": ["The gradients are for atoms at rest. Vzz is the tensor's principal value of largest size. A coupling is the size of eQVzz/h, for the isotope's tabulated quadrupole moment Q (Stone, IAEA, INDC(NDS)-0833, 2021). A site's number counts its element's sites in the structure's order."], "caution": "Some of these results are doubtful; see the notes after them.", "values": {"sites": {"Ca1": {"Vzz_1e21_V_per_m2": 0.08, "asymmetry": 0.0, "isotope": "43Ca", "quadrupole_coupling_size_MHz": 0.081, "highest_NQR_line_MHz": 0.017}, "Ca2": {"Vzz_1e21_V_per_m2": 0.16, "asymmetry": 0.0, "isotope": "43Ca", "quadrupole_coupling_size_MHz": 0.155, "highest_NQR_line_MHz": 0.033}, "Ca3": {"Vzz_1e21_V_per_m2": -0.06, "asymmetry": 0.0, "isotope": "43Ca", "quadrupole_coupling_size_MHz": 0.058, "highest_NQR_line_MHz": 0.013}, "La": {"Vzz_1e21_V_per_m2": 1.43, "asymmetry": 0.0, "isotope": "139La", "quadrupole_coupling_size_MHz": 7.12, "highest_NQR_line_MHz": 1.52}, "Al1": {"Vzz_1e21_V_per_m2": 1.03, "asymmetry": 0.0, "Vzz_axis": "along c", "isotope": "27Al", "quadrupole_coupling_size_MHz": 3.65, "highest_NQR_line_MHz": 1.1}, "Al2": {"Vzz_1e21_V_per_m2": 1.75, "asymmetry": 0.0, "Vzz_axis": "along c", "isotope": "27Al", "quadrupole_coupling_size_MHz": 6.19, "highest_NQR_line_MHz": 1.86}, "Al3": {"Vzz_1e21_V_per_m2": 0.68, "asymmetry": 0.11, "Vzz_axis": "at 33° to its shortest bond (to Al)", "isotope": "27Al", "quadrupole_coupling_size_MHz": 2.42, "highest_NQR_line_MHz": 0.725}, "Al4": {"Vzz_1e21_V_per_m2": -1.1, "asymmetry": 0.58, "Vzz_axis": "at right angles to c", "isotope": "27Al", "quadrupole_coupling_size_MHz": 3.89, "highest_NQR_line_MHz": 1.1}}}, "structure": {"cell": {"a": 5.675, "c": 9.285}, "sites": [["Ca", "1a", 0, 0, 0], ["Ca", "1a", 0, 0, 0.3647], ["Ca", "1b", "1/3", "2/3", 0.497], ["La", "1b", "1/3", "2/3", 0.8638], ["Al", "1c", "2/3", "1/3", 0.4255], ["Al", "1c", "2/3", "1/3", 0.9309], ["Al", "3d", 0.4973, 0.5027, 0.1821], ["Al", "3d", 0.836, 0.164, 0.6796]], "relaxed_in": "r²SCAN", "starting_structure": "a calculated one from the Alexandria database"}, "ground_state": {"method": "r²SCAN", "program": "dft", "energy_above_hull_meV_per_atom": 20, "magnetic_order": "none"}, "notes_on_the_results": {"notes": ["By Löwdin's projections, Al1's p orbital along the axis of Vzz holds 0.65 electrons, and the two across it 0.82 each on average; Al2's p orbital along the axis of Vzz holds 0.62 electrons, and the two across it 0.80 each on average; Al4's p orbital along the axis of Vzz holds 0.81 electrons, and the two across it 0.73 each on average. These counts move charge from anions to cations, so they compare only between sites with like neighbours, and to about 0.03 electron. In our tests an imbalance of under 0.2 electron followed the gradient poorly.", "At Ca1, Ca2, Ca3 and La, a coarser mesh of k-points may change the gradient by up to a quarter, or by 0.04 × 10²¹ V/m² where it is small.", "The remaining notes are on the crystal's structure and ground state.", "Another structure of this formula, one built by analogy with a form of Ca₃GdAl₈, in space group R3m, lies 16 meV per atom below the crystal."]}, "run_times": {"this_property": ["r²SCAN single point with electric field gradients (12 atoms, 847 k-points): 11 s on 16 vCPUs (AMD EPYC).", "r²SCAN single point with electric field gradients (12 atoms, 450 k-points): 26 s on 4 vCPUs (AMD EPYC).", "r²SCAN single point (12 atoms, 450 k-points): 36 s on 4 vCPUs (AMD EPYC).", "Together these used 7.1 vCPU-minutes."]}}